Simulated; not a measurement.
{"material": "amorphous Si₆₄B₃₆ at 2.259 g/cm³", "family": "covalent amorphous films", "design": {"base": "Si", "second": "B", "second_percent": 36, "third": null, "third_percent": 0, "fourth": null, "fourth_percent": 0, "packing": 96}, "nominal_atomic_percent": {"B": 36.0, "Si": 64.0}, "method": "One cell of this glass, which learned potentials quenched from the melt and DFT then relaxed. One cell's values scatter about the glass's. Springs hindered gas molecules from forming while it was hot, and where there is Si they also hinder any O from bonding to C or H. The density is an input. So fast a quench leaves far more dangling bonds than a real film has, and the composition may really crystallise or unmix. VASP then calculated the cells in r²SCAN+rVV10 at one k-point, without spin. A cell counts as relaxed if no force is over 0.15 eV/Å. A learned potential proposes how the ions follow a strain or a field, and directions in which it slides are pinned. That can leave one cell's modulus a fifth too high. The moduli are Voigt's averages, an upper bound. Neighbours are counted within 0.4 Å of the sum of their covalent radii but not across four-membered rings, and their means are over the atoms other than hydrogen. The mean bond length averages each kind of bond's median, and leaves out bonds to hydrogen. The formation energy is from the elements' crystals and molecules, whose runs had their own cutoff and k-meshes, with no correction. The electrons' responses are plain r²SCAN's. The spectrum is of independent electrons on a finer mesh, with the empty bands raised by HSE06's shift. The index is at 633 nm, from ε∞ in a finite field, with that spectrum's dispersion. A defect's absorption can pull a cell's index below √ε∞.", "check_against_measurements": {"summary": "Against measurements on deposited films, at their measured densities, this method's mean error, and its root-mean-square error in a change, were: Young's modulus 15% high and 31% (9 cases, and 4 with no value); index 31% high and 76% (10 cases, and 7 with no value); dielectric constant κ 4% low and 23% (13 cases, and 1 with no value). Over amorphous materials of all sorts, they were 1% high and 2% for 50 bond lengths, and 1% high and 13% for 53 coordination numbers. The index did no better than predicting no change. No formation energy or thermal conductivity was compared.", "properties": {"Young's modulus": {"bar": "missed, with an error in a change of 31%, against a bar of 22% and 143% for predicting no change", "least_change_taken_as_resolved": "37%"}, "dielectric constant κ": {"bar": "missed, with an error in a change of 23%, against a bar of 15% and 40% for predicting no change", "least_change_taken_as_resolved": "27%"}, "mean bond length": {"bar": "missed, with an error in a change of 2.7% among films, against a bar of 2% and 22% for predicting no change", "least_change_taken_as_resolved": "4%"}, "mean coordination number": {"bar": "missed, with an error in a change of 13% (15% among films), against a bar of 10% and 69% for predicting no change", "least_change_taken_as_resolved": "17%"}}, "failed": {"refractive index": "an error in a change of 76%, against a bar of 3.5% and 18% for predicting no change"}}, "atoms_in_the_cell": {"B": 36, "Si": 64}, "density_g_per_cm3": 2.259, "youngs_modulus_gpa": 138.071, "mean_coordination": 4.52, "mean_bond_length_angstrom": 2.153, "formation_energy_ev_per_atom": 0.339, "pressure_gpa": -5.19, "bulk_modulus_gpa": 72.452, "shear_modulus_gpa": 58.386, "hse06_gap_between_levels_at_gamma_ev": 0.393, "failures": ["It gave no response to a field. Its ε∞ was very uneven or far too large, as a level in the gap can make it, and is left out."], "structure_from_the_learned_potential": {"cubic_cell_side_angstrom": 11.714, "positions_angstrom": {"B": [[1.693, 4.847, 3.532], [2.771, 2.557, 6.558], [8.186, 2.303, 0.822], [0.773, 5.098, 7.48], [4.576, 9.985, 9.474], [3.733, 9.418, 10.842], [2.369, 5.67, 7.062], [4.04, 9.315, 5.904], [6.512, 8.027, 8.157], [0.438, 5.669, 4.564], [2.197, 3.952, 7.595], [11.366, 5.021, 6.102], [8.566, 7.122, 5.687], [5.061, 5.463, 8.949], [3.508, 7.939, 4.74], [1.614, 7.162, 9.582], [0.532, 3.823, 10.417], [5.593, 10.028, 5.415], [3.312, 2.792, 4.912], [8.286, 5.501, 8.321], [7.884, 4.103, 7.297], [5.314, 3.197, 10.983], [3.393, 4.433, 4.167], [4.448, 8.096, 3.279], [2.686, 6.697, 1.029], [4.036, 9.763, 2.678], [2.204, 3.184, 3.692], [5.218, 8.267, 5.051], [1.726, 2.11, 5.13], [2.765, 8.764, 3.339], [0.242, 4.063, 0.407], [5.091, 2.658, 2.308], [6.699, 6.287, 8.404], [4.696, 2.343, 0.614], [4.475, 4.141, 9.897], [0.844, 6.337, 6.22]], "Si": [[5.56, 7.258, 9.824], [2.65, 1.104, 9.876], [5.121, 4.614, 2.96], [4.758, 1.678, 4.046], [8.801, 6.992, 3.723], [9.611, 1.007, 0.324], [1.339, 8.025, 2.038], [6.598, 7.164, 6.25], [8.625, 3.461, 9.027], [4.611, 1.997, 7.249], [6.397, 1.67, 5.677], [11.117, 6.6, 3.024], [4.553, 8.815, 7.837], [3.099, 2.924, 1.812], [0.21, 3.569, 4.526], [0.392, 8.371, 6.52], [5.972, 4.865, 7.085], [4.601, 6.653, 1.816], [3.806, 4.352, 6.259], [10.095, 10.943, 1.907], [7.773, 9.1, 0.459], [9.344, 5.504, 6.505], [8.272, 9.035, 8.381], [6.497, 7.116, 0.304], [2.052, 9.636, 5.098], [0.47, 3.066, 6.957], [11.226, 10.025, 10.323], [4.911, 1.743, 9.538], [1.247, 0.245, 4.294], [1.0, 8.932, 8.79], [9.917, 2.439, 4.084], [6.381, 11.049, 0.338], [4.21, 10.402, 0.805], [9.36, 8.574, 10.406], [8.877, 3.502, 2.246], [2.565, 6.185, 5.026], [7.464, 4.898, 3.546], [3.239, 0.841, 0.404], [1.817, 4.932, 1.43], [8.092, 3.396, 5.38], [2.418, 3.501, 9.566], [10.58, 0.173, 4.034], [10.936, 2.645, 9.157], [6.029, 11.379, 9.749], [8.276, 9.177, 2.833], [2.699, 7.725, 11.084], [10.399, 5.048, 1.307], [5.983, 9.482, 3.471], [9.021, 10.391, 4.957], [9.601, 6.206, 9.717], [8.001, 11.341, 8.467], [2.664, 10.511, 9.303], [3.376, 6.789, 8.458], [9.679, 8.653, 6.414], [7.374, 3.449, 11.084], [0.346, 10.033, 0.93], [0.272, 5.63, 9.403], [10.058, 0.395, 9.737], [11.615, 2.158, 0.883], [4.282, 11.054, 4.231], [7.15, 11.212, 6.147], [6.477, 1.5, 1.291], [8.376, 5.568, 11.677], [1.313, 0.429, 1.799]]}}, "structure_relaxed_by_dft": {"cubic_cell_side_angstrom": 11.714, "positions_angstrom": {"B": [[1.661, 4.807, 3.54], [2.879, 2.489, 6.537], [8.246, 2.363, 0.823], [0.709, 5.05, 7.536], [5.157, 9.539, 9.324], [4.052, 9.06, 10.746], [2.288, 5.597, 7.047], [3.951, 9.466, 5.819], [6.383, 8.306, 8.373], [0.381, 5.661, 4.565], [2.068, 3.764, 7.567], [11.223, 5.077, 6.192], [8.426, 7.203, 5.753], [4.922, 5.652, 9.151], [3.404, 7.961, 4.709], [1.536, 7.071, 9.626], [0.492, 3.63, 10.464], [5.575, 10.056, 5.409], [3.391, 2.784, 4.886], [8.173, 5.629, 8.43], [7.764, 4.197, 7.378], [5.304, 3.122, 10.926], [3.413, 4.438, 4.163], [4.436, 8.064, 3.311], [2.806, 6.613, 1.03], [4.065, 9.713, 2.624], [2.22, 3.154, 3.688], [5.137, 8.307, 5.089], [1.811, 2.055, 5.089], [2.757, 8.72, 3.247], [0.175, 4.238, 0.469], [5.084, 2.638, 2.225], [6.576, 6.524, 8.599], [4.608, 2.282, 0.547], [4.355, 4.171, 9.955], [0.754, 6.32, 6.257]], "Si": [[5.487, 7.454, 10.149], [2.832, 0.882, 9.769], [5.142, 4.591, 2.942], [4.821, 1.673, 3.991], [8.687, 6.961, 3.792], [9.653, 1.125, 0.183], [1.351, 7.974, 1.969], [6.468, 7.303, 6.38], [8.515, 3.544, 9.088], [4.715, 1.981, 7.227], [6.467, 1.663, 5.62], [11.047, 6.649, 3.075], [4.145, 8.816, 7.671], [3.058, 2.897, 1.775], [0.226, 3.522, 4.582], [0.37, 8.364, 6.556], [5.876, 5.031, 7.297], [4.67, 6.653, 1.868], [3.764, 4.341, 6.278], [10.3, 11.128, 1.717], [8.0, 9.253, 0.541], [9.245, 5.664, 6.637], [8.311, 9.14, 8.434], [6.637, 7.241, 0.48], [1.996, 9.661, 5.014], [0.133, 3.18, 6.997], [11.321, 10.084, 10.234], [5.027, 1.652, 9.501], [1.238, 0.265, 4.137], [1.081, 8.842, 8.801], [9.895, 2.473, 4.117], [6.498, 11.076, 0.266], [4.392, 10.21, 0.7], [9.47, 8.6, 10.401], [8.873, 3.527, 2.284], [2.466, 6.184, 5.053], [7.435, 4.859, 3.589], [3.356, 0.617, 0.311], [1.803, 4.941, 1.441], [8.069, 3.46, 5.445], [2.359, 3.343, 9.562], [10.552, 0.19, 3.954], [10.808, 2.655, 9.193], [6.213, 11.325, 9.666], [8.219, 9.128, 2.956], [2.728, 7.52, 11.06], [10.323, 5.124, 1.39], [5.942, 9.438, 3.48], [9.053, 10.353, 4.889], [9.578, 6.217, 9.846], [8.118, 11.416, 8.365], [3.05, 10.204, 9.324], [3.237, 6.714, 8.434], [9.636, 8.665, 6.463], [7.346, 3.566, 11.155], [0.447, 10.034, 0.813], [0.206, 5.516, 9.511], [10.07, 0.408, 9.64], [11.708, 2.278, 0.546], [4.28, 11.056, 4.188], [7.204, 11.217, 6.107], [6.5, 1.564, 1.135], [8.367, 5.66, 0.085], [1.357, 0.515, 1.634]]}}, "run_times": ["melt and quenches on learned NEPs in LAMMPS, and an anneal on PET-MAD-S 1.6, 6 runs (100 atoms): 4,088 to 5,105 s each on 4 vCPUs (AMD EPYC).", "r²SCAN+rVV10 relaxation in VASP, 6 runs (100 atoms): 265 to 1,264 s each on 16 vCPUs (AMD EPYC, Intel Xeon).", "r²SCAN response to a field in VASP, with no result, 3 runs: 46 to 65 s each on 16 vCPUs (AMD EPYC).", "r²SCAN+rVV10 elastic constants in VASP, 6 runs (100 atoms): 498 to 1,369 s each on 16 vCPUs (AMD EPYC, Intel Xeon).", "HSE06 levels in VASP, 4 runs (100 atoms): 48 to 76 s each on 16 vCPUs (AMD EPYC, Intel Xeon).", "r²SCAN optical spectrum in VASP, 4 runs (100 atoms): 293 to 572 s each on 16 vCPUs (AMD EPYC).", "r²SCAN response to a field in VASP (100 atoms): 941 s on 16 vCPUs (Intel Xeon).", "r²SCAN+rVV10 force constants in VASP (100 atoms): 404 s on 16 vCPUs (Intel Xeon)."]}